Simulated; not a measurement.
{"formula": "CaBiO3", "space_group": "R3", "property": "Seebeck coefficient against doping and temperature", "of": {"carriers": "holes"}, "method": {"name": "Boltzmann equation at a constant relaxation time, on r²SCAN's bands with spin–orbit coupling", "program": "The DFT code and BoltzTraP2 26.3.1", "known_error": "In our only tests with gaps over 1 eV in r²SCAN, on three oxides and TiCoSb, whose gaps reach 2.2 eV, it fell short of all 14 measured coefficients, typically by a third."}, "notes": ["BoltzTraP2 interpolated the bands from 321 k-points that symmetry leaves distinct, and misses further points near the edges by about 1 meV.", "Each mass is that of one parabolic band with as many holes and the same conductivity or Seebeck coefficient. Those are of the holes alone, and count the undoped crystal's own among them.", "The values without an axis are for grains of all orientations side by side.", "While one sign of carrier conducts, the coefficient depends on how the relaxation time changes with energy, and not on its length. The second set of values has scattering in proportion to the density of states, which in doped crystals missed measurements by more, nearly always falling short, and sometimes had the wrong sign.", "The highest power factor is sought among the dopings of 10¹⁷ to 10²¹ per cm³ that give the coefficient the carriers' own sign, and leave the Fermi level within 0.5 eV of the gap.", "Doping only moves the Fermi level in the static crystal's bands, which is crude at 10²¹ per cm³. Phonon drag and polarons are left out, and whether the crystal can be so doped or so heated isn't calculated.", "The remaining notes are on the crystal's structure and ground state.", "The gap in r²SCAN is typically 20 to 30% too narrow, by our tests."], "caution": "Some of these results are doubtful; see the notes after them.", "values": {"net_doping_per_cm3": [1e+18, 1e+19, 1e+20, 1e+21], "seebeck_coefficient_microvolt_per_K": {"300 K": [718, 520, 322, 125], "600 K": [766, 568, 369, 168], "900 K": [267, 577, 389, 187]}, "seebeck_coefficient_with_scattering_by_density_of_states_microvolt_per_K": {"300 K": [703, 505, 310, 125], "600 K": [764, 568, 369, 171], "900 K": [-256, 547, 392, 192]}, "seebeck_coefficient_by_axis_microvolt_per_K": {"a": {"300 K": [714, 516, 318, 121], "600 K": [762, 563, 365, 164], "900 K": [118, 568, 385, 183]}, "c": {"300 K": [722, 524, 325, 128], "600 K": [769, 571, 372, 171], "900 K": [432, 584, 392, 190]}}, "conductivity_over_relaxation_time_1e18_per_ohm_m_s": {"300 K": [0.016, 0.16, 1.6, 15], "600 K": [0.014, 0.14, 1.4, 13], "900 K": [0.022, 0.13, 1.2, 12]}, "conductivity_over_relaxation_time_by_axis_1e18_per_ohm_m_s": {"a": {"300 K": [0.012, 0.12, 1.2, 11], "600 K": [0.01, 0.1, 0.99, 9.2], "900 K": [0.017, 0.087, 0.85, 8.0]}, "c": {"300 K": [0.025, 0.25, 2.5, 24], "600 K": [0.023, 0.23, 2.3, 22], "900 K": [0.031, 0.2, 2.0, 19]}}, "undoped_seebeck_coefficient_microvolt_per_K": {"600 K": -428, "900 K": -312}, "undoped_seebeck_coefficient_with_scattering_by_density_of_states_microvolt_per_K": {"600 K": -865, "900 K": -568}, "undoped_seebeck_coefficient_by_axis_microvolt_per_K": {"a": {"600 K": -582, "900 K": -429}, "c": {"600 K": -181, "900 K": -123}}, "undoped_conductivity_over_relaxation_time_1e18_per_ohm_m_s": {"600 K": 0.00039, "900 K": 0.023}, "undoped_conductivity_over_relaxation_time_by_axis_1e18_per_ohm_m_s": {"a": {"600 K": 0.00036, "900 K": 0.021}, "c": {"600 K": 0.00045, "900 K": 0.026}}, "undoped_carriers_of_each_sign_per_cm3": {"600 K": 7700000000000000.0, "900 K": 5.1e+17}, "fermi_level_below_the_valence_band_top_eV": {"300 K": [-0.16, -0.1, -0.04, 0.04], "600 K": [-0.36, -0.24, -0.12, 0.02], "900 K": [-0.56, -0.4, -0.22, -0.02]}, "conductivity_mass_in_electron_masses": {"300 K": [1.7, 1.7, 1.7, 1.8], "600 K": [2.0, 2.0, 2.0, 2.1], "900 K": [2.3, 2.3, 2.3, 2.4]}, "seebeck_mass_in_electron_masses": {"300 K": [5.7, 5.7, 5.6, 4.8], "600 K": [4.1, 4.1, 4.1, 3.6], "900 K": [3.2, 3.2, 3.2, 2.9]}, "highest_power_factor_over_relaxation_time_1e10_W_per_m_K2_s": {"300 K": 27, "600 K": 38, "900 K": 41}, "doping_at_that_power_factor_per_cm3": {"300 K": 5e+20, "600 K": 8e+20, "900 K": 9e+20}, "seebeck_coefficient_at_that_power_factor_microvolt_per_K": {"300 K": 177, "600 K": 188, "900 K": 194}, "gap_of_these_bands_eV": 1.12}, "structure": {"cell": {"a": 5.818, "c": 15.287}, "sites": [["Ca", "3a", 0, 0, 0], ["Ca", "3a", 0, 0, 0.494], ["Bi", "3a", 0, 0, 0.2181], ["Bi", "3a", 0, 0, 0.7081], ["O", "9b", 0.0443, 0.7081, 0.7734], ["O", "9b", 0.0612, 0.3761, 0.2813]], "relaxed_in": "r²SCAN", "starting_structure": "a calculated one from the Alexandria database"}, "ground_state": {"method": "r²SCAN", "program": "dft", "energy_above_hull_meV_per_atom": 20, "magnetic_order": "none"}, "notes_on_the_results": {"notes": ["The undoped crystal's own electrons and holes change the coefficient by 10 μV/K or more up to 10¹⁹ per cm³ at 900 K, and the second set's often at heavier doping and lower temperature too. Those values hang on the gap, and on giving electrons and holes the same relaxation time. r²SCAN usually makes a gap too narrow. HSE06 gives these bands a gap of 1.66 eV.", "The bands have a gap of 1.12 eV, against a gap of 1.18 eV without spin–orbit coupling.", "Within 0.3 eV of their top, the valence bands have maxima at the zone-boundary point k = (0, 0.5, 1) (3 valleys). Here k is in the reciprocal axes of the conventional cell. Valleys with a barrier of under 15 meV between them count as one.", "The undoped values hang on the gap, and the coefficient above all on the assumption that electrons and holes have the same relaxation time. At 600 K they hold only for a perfect crystal, since a real one's defects can outnumber so few carriers. At 600 K the coefficient can be tens of μV/K off, since the sums count no state over 18 kT from the Fermi level. At 300 K the gap is too wide for the sums to give them.", "The remaining notes are on the crystal's structure and ground state.", "The crystal lies 20 meV per atom above another structure of this formula, one from OQMD in space group R3 too but with its atoms arranged differently."]}, "run_times": {"this_property": ["r²SCAN+SOC single point with band energies, 3 runs (10 atoms, 4×4×4 k-mesh): from 16 s (bands at 56 k-points) to 41 s (bands at 261 k-points) on 16 vCPUs (AMD EPYC), summing to 73 s.", "BoltzTraP2, band interpolation and Boltzmann transport (10 atoms, 4 bands, 321 irreducible k-points): 5 s on 4 vCPUs (Intel Xeon).", "BoltzTraP2, band interpolation and search for valleys (10 atoms, 4 bands, 321 irreducible k-points): 4 s on 4 vCPUs (Intel Xeon).", "Together these used 20 vCPU-minutes."]}}